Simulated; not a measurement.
{"formula": "CoPd8Zn2", "space_group": "C2/m", "property": "electric field gradients and quadrupole couplings", "method": {"name": "r²SCAN", "program": "our DFT code", "known_error": "In our tests on 74 crystals, none a known magnet or with a U, 83 quadrupole couplings lay typically 10% from the measured ones, but small ones can be far off, and in four salts with nearly degenerate d orbitals Fe's Mössbauer splittings were mostly 1.6 to 3 times too large."}, "notes": ["The gradients are for atoms at rest. Vzz is the tensor's principal value of largest size. A coupling is the size of eQVzz/h, for the isotope's tabulated quadrupole moment Q (Stone, IAEA, INDC(NDS)-0833, 2021). A site's number counts its element's sites in the structure's order.", "The gradients are those of the magnetic state, whose order, uneven filling of the orbitals or slight distortion can give a site a gradient or an asymmetry that the structure's symmetry forbids. Where it makes a site's atoms differ, the largest is given. An NQR line leaves out the hyperfine field of that order, which would split it.", "The remaining notes are on the crystal's structure and ground state.", "r²SCAN puts the magnetic metals Cr, Fe and Co too low in energy beside many of their compounds, so one that has been made can seem unstable, most of all where that element is among its competing phases.", "r²SCAN can give a metal moments that are too large, or that the real one lacks, and can choose the wrong order."], "caution": "Some of these results are doubtful; see the notes after them.", "values": {"sites": {"Co": {"Vzz_1e21_V_per_m2": 3.79, "asymmetry": 0.05, "Vzz_axis": "at 41° to its shortest bond (to Pd)", "isotope": "59Co", "quadrupole_coupling_size_MHz": 38.5, "highest_NQR_line_MHz": 8.24}, "Pd1": {"Vzz_1e21_V_per_m2": 2.43, "asymmetry": 0.34, "isotope": "105Pd", "quadrupole_coupling_size_MHz": 38.7, "highest_NQR_line_MHz": 11.4}, "Pd2": {"Vzz_1e21_V_per_m2": 1.51, "asymmetry": 0.4, "isotope": "105Pd", "quadrupole_coupling_size_MHz": 24.0, "highest_NQR_line_MHz": 7.0}, "Pd3": {"Vzz_1e21_V_per_m2": -3.22, "asymmetry": 0.74, "isotope": "105Pd", "quadrupole_coupling_size_MHz": 51.4, "highest_NQR_line_MHz": 14.2}, "Pd4": {"Vzz_1e21_V_per_m2": -1.8, "asymmetry": 0.7, "isotope": "105Pd", "quadrupole_coupling_size_MHz": 28.7, "highest_NQR_line_MHz": 7.98}, "Zn": {"Vzz_1e21_V_per_m2": -1.72, "asymmetry": 0.05, "isotope": "67Zn", "quadrupole_coupling_size_MHz": 5.08, "highest_NQR_line_MHz": 1.52}}}, "structure": {"cell": {"a": 13.638, "b": 3.988, "c": 6.079, "beta": 106.69}, "sites": [["Co", "2a", 0, 0, 0], ["Pd", "4i", 0.098, 0, 0.457], ["Pd", "4i", 0.1774, 0, 0.9205], ["Pd", "4i", 0.3549, 0, 0.8006], ["Pd", "4i", 0.4571, 0, 0.2672], ["Zn", "4i", 0.2776, 0, 0.3521]], "relaxed_in": "r²SCAN", "starting_structure": "a calculated one from the Alexandria database"}, "ground_state": {"method": "r²SCAN", "program": "our DFT code", "energy_above_hull_meV_per_atom": 32, "magnetic_order": "ferromagnetic"}, "notes_on_the_results": {"notes": ["By Löwdin's projections, Co's d orbitals hold 7.51 electrons, and dxy + dx²−y² − (dxz + dyz)/2 − dz² is +0.16, with z along the axis of Vzz. These counts move charge from anions to cations, so they compare only between sites with like neighbours, and to about 0.03 electron. A positive imbalance makes Vzz more positive, but uneven p orbitals, which aren't counted, often outweigh it.", "The gradient at Pd1, Pd2, Pd3 and Pd4 is what is left of large parts that cancel. In our repeats of gradients over 0.3 × 10²¹ V/m² that passed our other checks, our DFT code's and VASP's sizes differed by over a quarter at 3 of 36 sites of Pd and 12 of 55 of Pt.", "At Pd1, Pd2, Pd3, Pd4 and Zn, a coarser mesh of k-points may change the gradient by up to a quarter, or by 0.04 × 10²¹ V/m² where it is small."]}, "run_times": {"this_property": ["Our DFT code, r²SCAN single point with electric field gradients, 2 runs (11 atoms, spin-polarised): 73 s (600 k-points) and 3.0 min (1,280 k-points) on 16 vCPUs (AMD EPYC).", "Our DFT code, r²SCAN single point (11 atoms, 640 k-points, spin-polarised): 1.7 min on 16 vCPUs (AMD EPYC).", "Together these used 95 vCPU-minutes."]}}